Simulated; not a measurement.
{"formula": "Cs2LiCaCl5", "space_group": "Cmc2_1", "property": "electric field gradients and quadrupole couplings", "method": {"name": "r²SCAN+rVV10", "program": "dft", "known_error": "In our tests on 74 crystals, 83 quadrupole couplings of various elements lay typically 10% from the measured ones, and within 25% four times in five, though small ones can be far off."}, "notes": ["The gradients are for atoms at rest. Vzz is the tensor's principal value of largest size. A coupling is the size of eQVzz/h, for the isotope's tabulated quadrupole moment Q (Stone, IAEA, INDC(NDS)-0833, 2021). A site's number counts its element's sites in the structure's order.", "The remaining notes are on the crystal's structure and ground state.", "The gap of a halide in r²SCAN+rVV10 is typically 25 to 35% too narrow, by our tests."], "caution": "Some of these results are doubtful; see the notes after them.", "values": {"sites": {"Cs1": {"Vzz_1e21_V_per_m2": -9.87, "asymmetry": 0.16, "isotope": "133Cs", "quadrupole_coupling_size_MHz": 0.819, "highest_NQR_line_MHz": 0.175}, "Cs2": {"Vzz_1e21_V_per_m2": -1.74, "asymmetry": 0.73, "isotope": "133Cs", "quadrupole_coupling_size_MHz": 0.145, "highest_NQR_line_MHz": 0.029}, "Li": {"Vzz_1e21_V_per_m2": 0.121, "asymmetry": 0.54, "isotope": "7Li", "quadrupole_coupling_size_MHz": 0.117, "highest_NQR_line_MHz": 0.061}, "Ca": {"Vzz_1e21_V_per_m2": 1.93, "asymmetry": 0.84, "isotope": "43Ca", "quadrupole_coupling_size_MHz": 1.9, "highest_NQR_line_MHz": 0.377}, "Cl1": {"Vzz_1e21_V_per_m2": -2.26, "asymmetry": 0.4, "Vzz_axis": "at 61° to its shortest bond (to Li)", "isotope": "35Cl", "quadrupole_coupling_size_MHz": 4.46, "highest_NQR_line_MHz": 2.29}, "Cl2": {"Vzz_1e21_V_per_m2": -3.01, "asymmetry": 0.93, "Vzz_axis": "at 89° to its shortest bond (to Ca)", "isotope": "35Cl", "quadrupole_coupling_size_MHz": 5.94, "highest_NQR_line_MHz": 3.37}, "Cl3": {"Vzz_1e21_V_per_m2": 1.73, "asymmetry": 0.61, "Vzz_axis": "along a", "isotope": "35Cl", "quadrupole_coupling_size_MHz": 3.42, "highest_NQR_line_MHz": 1.81}, "Cl4": {"Vzz_1e21_V_per_m2": 2.05, "asymmetry": 0.71, "Vzz_axis": "at 17° to its shortest bond (to Ca)", "isotope": "35Cl", "quadrupole_coupling_size_MHz": 4.05, "highest_NQR_line_MHz": 2.18}, "Cl5": {"Vzz_1e21_V_per_m2": 2.17, "asymmetry": 0.42, "Vzz_axis": "towards a neighbouring Li", "isotope": "35Cl", "quadrupole_coupling_size_MHz": 4.28, "highest_NQR_line_MHz": 2.2}}}, "structure": {"cell": {"a": 4.216, "b": 19.568, "c": 13.572}, "sites": [["Cs", "4a", 0, 0.1074, 0], ["Cs", "4a", 0, 0.1276, 0.3781], ["Li", "4a", 0, 0.436, 0.235], ["Ca", "4a", 0, 0.2078, 0.6694], ["Cl", "4a", 0, 0.0679, 0.6478], ["Cl", "4a", 0, 0.2845, 0.0384], ["Cl", "4a", 0, 0.3138, 0.301], ["Cl", "4a", 0, 0.3425, 0.6861], ["Cl", "4a", 0, 0.4956, 0.378]], "relaxed_in": "r²SCAN+rVV10", "starting_structure": "a calculated one from the Alexandria database"}, "ground_state": {"method": "r²SCAN+rVV10", "program": "dft", "energy_above_hull_meV_per_atom": 40, "magnetic_order": "none"}, "notes_on_the_results": {"notes": ["By Löwdin's projections, Cl1's p orbital along the axis of Vzz holds 1.90 electrons, and the two across it 1.88 each on average; Cl2's p orbital along the axis of Vzz holds 1.86 electrons, and the two across it 1.82 each on average; Cl5's p orbital along the axis of Vzz holds 1.87 electrons, and the two across it 1.85 each on average. These counts move charge from anions to cations, so they compare only between sites with like neighbours, and to about 0.03 electron. In our tests an imbalance of under 0.2 electron followed the gradient poorly.", "Where the asymmetry is near 1, Vzz's sign and axis say little."]}, "run_times": {"this_property": ["r²SCAN+rVV10 single point with electric field gradients (18 atoms, 80 k-points): 34 s on 16 vCPUs (Intel Xeon).", "r²SCAN+rVV10 single point (18 atoms, 80 k-points): 28 s on 16 vCPUs (Intel Xeon).", "Together these used 17 vCPU-minutes."]}}